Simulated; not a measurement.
{"formula": "MnGeAs2", "space_group": "I-42d", "property": "the band gap in LAK, TASK, mTASK or HLE17, semilocal stand-ins for a hybrid", "method": {"name": "a meta-GGA made for gaps, starting from the crystal as relaxed in r²SCAN", "program": "VASP 6.6.1", "settings": {"functional": "TASK"}, "run_in": "TASK", "in_general": "Each meta-GGA is self-consistent on the ground state's structure and magnetic order, without spin–orbit coupling. Against measured gaps, our mean signed errors for s–p semiconductors and for insulators over 4.5 eV were: TASK +0.1 and −0.5 eV, mTASK +0.4 and +0.5, LAK −0.2 and −2.4, HLE17 −0.3 and −1.7, and r²SCAN −0.6 and −2.5. All were low for oxides with empty d shells, and TASK averaged −0.7 in oxides and fluorides. VASP gives the levels, and our own scripts find the band edges. Any check in GPAW calls Libxc through a wrapper of our own for LAK and HLE17, and makes some of its PAW files afresh."}, "values": {"band_gap_in_TASK_in_eV": 1.59, "excess_of_the_least_direct_gap_over_the_band_gap_in_TASK_in_eV": 0.41}, "structure": {"cell": {"a": 5.823, "c": 11.066}, "sites": [["Mn", "4a", 0, 0, 0], ["Ge", "4b", 0, 0, 0.5], ["As", "8d", 0.2619, 0.25, 0.125]], "relaxed_in": "r²SCAN", "starting_structure": "a calculated one from the Alexandria database"}, "notes_on_the_results": {"notes": ["Band gap in TASK, by VASP, on the structure and in the magnetic order that r²SCAN gave: 1.59 eV, indirect, from a point near k = (0.02, 0, 0) to the zone-boundary point k = (0, 0, 1). The least direct gap is 2.00 eV, at a point near k = (0.02, 0, 0.1). Here k is in the reciprocal axes of the conventional cell.", "Band gap in r²SCAN itself, by our DFT code in the ground state: 1.08 eV, indirect, from Γ to the zone-boundary point k = (0, 0, 1).", "Moments within atomic spheres in TASK: Mn 4.29 μB (r²SCAN has 4.09)."]}, "run_times": {"this_calculation": ["VASP, TASK ground state and band-edge search, including its r²SCAN start (8 atoms, 75 k-points, spin-polarised): 6.0 min on 16 vCPUs (Intel Xeon)."]}}